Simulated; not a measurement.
{"formula": "Sr2Pt4SbAs3", "space_group": "P-4m2", "property": "band gap", "method": {"name": "HSE06, without phonons or spin–orbit coupling", "program": "dft", "known_error": "In our tests HSE06 closed several narrow gaps, of up to 0.3 eV, and an optical one of 0.75 eV. A zero can also be false where the real crystal has a lower symmetry."}, "structure": {"cell": {"a": 4.539, "c": 10.139}, "sites": [["Sr", "2g", 0, 0.5, 0.2408], ["Pt", "1a", 0, 0, 0], ["Pt", "1b", 0.5, 0.5, 0], ["Pt", "2g", 0, 0.5, 0.6323], ["Sb", "1c", 0.5, 0.5, 0.5], ["As", "1d", 0, 0, 0.5], ["As", "2g", 0, 0.5, 0.8769]], "relaxed_in": "r²SCAN", "starting_structure": "a calculated one from the Alexandria database"}, "values": {"band_gap_eV": 0.0, "band_gap_with_spin_orbit_eV": null}, "ground_state": {"method": "r²SCAN", "program": "dft", "energy_above_hull_meV_per_atom": 103, "band_gap_eV": 0.0, "band_gap_with_spin_orbit_eV": 0.0, "magnetic_order": "none"}, "notes_on_the_results": {"notes": ["HSE06 with spin–orbit coupling wasn't run, since so plain a metal would have no gap with it either."]}, "run_times": {"this_property": ["HSE06 single point with band energies (10 atoms, 72 k-points, bands at 5 k-points): 34 s on 16 vCPUs (AMD EPYC)."]}}